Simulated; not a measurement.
{"property": "formation energy and charge levels of a defect in a 2D semiconductor or insulator", "host": "monolayer SnO (litharge type)", "formula": "SnO", "defect": "I on a site of O", "symbol": "I_O", "series": ["Atoms on a site of O, in monolayer SnO, with what is put in changing", "Monolayers with I on the site of an anion, with the host changing"], "method": "Plane-wave PAW DFT in our DFT code, on a free-standing monolayer that repeats only in its plane, with no symmetry and no vibrations. r²SCAN+rVV10 made 89 rough relaxations in a cell of 64 sites at one k-point, from different sites, remade bonds, random moves and net spins, and from the lowest neutral shapes among 120 relaxations in a learned potential. The search had no starts from the learned potential PET-MAD. In 3,051 other cases its starts gave a neutral form over 0.1 eV (4% of a typical gap) below the other first starts' in 1.0%, and such a form of another defect in 2.4%. That test covered only neutral states. r²SCAN+rVV10 relaxed the lowest few at each charge in the main cell of 100 sites at Γ, and HSE06, which has no dispersion here, relaxed the lowest few of those, and each charge's shape at the next. r²SCAN+rVV10 also tried HSE06's lowest. rev-vdW-DF2 relaxed only r²SCAN+rVV10's lowest, or failing that HSE06's. Each of these three functionals has its own lattice, which is held. Forces were brought under 0.025 eV/Å. The charges from −2 to +2 were tried. The screened hybrid is a single point on HSE06's structure. It is r²SCAN with a share of exact exchange that follows the sheet's calculated screening, from 21% at short range to 100% at long range. Spin–orbit coupling is only in the values that name it, which are single points with any moment along the normal. Each listed charge's lowest state in the main cell was tested by our DFT code's search for lower electronic states. A charged cell is corrected to a lone defect by our own form of the dielectric-slab correction (after Komsa and others, Phys. Rev. X 4, 031044), with r²SCAN+rVV10's static polarisabilities and the far atoms' potentials.", "lab_check_and_known_error": "This kind missed its lab check for levels, sites and ionisation energies, and passed it for the type of doping. The levels were measured by tunnelling in Mo and W dichalcogenides on substrates, while these sheets are free, and are themselves uncertain by 0.1 to 0.35 eV. With spin–orbit shifts added, HSE06's one-electron levels missed 21 measured depths by 0.30 eV on average (14% of the gap, against a mark of 10%), mostly by being shallower, and ordered 87% of clearly different pairs rightly. Its charge transition levels missed 12 by 0.29 eV (15%), the screened hybrid's by 0.27 (14%), and both ordered only 55% rightly. HSE06 had the measured type of doping in 24 of 26 cases, and the site, shape or spin in 10 of 14, some of them measured on thicker crystals, and two hosts' ionisation energies missed by 3% on average. Before doubtful measurements were set aside those were 25 of 29, 10 of 15 and, for three hosts, 6%. No formation energy was checked against a measurement. In r²SCAN+rVV10, and mostly in Mo and W dichalcogenides, a cell about twice as large moved formation energies and levels by 0.02 eV on average (under 1% of the mean energy or gap), though a shallow carrier's can move by 0.2. In that functional VASP repeated 49 formation energies to 0.02 eV on average (0.7% of their mean size), and 99 levels to under 0.01 eV (0.3% of the gap). In 59 cases from across this kind, a search with three times the starts found an HSE06 state that was over 0.1 eV lower (4% of a typical gap) at 10 of 195 charges, by up to 0.85 eV, though at none in a Mo or W dichalcogenide.", "definitions": "A defect counts as named while its guests stay near their sites and no other atom leaves its own by most of a bond. Other defects of the same atoms, such as swaps, weren't searched in full. Charge transition levels are thermodynamic, between the lowest shapes and spins found at each charge, and include the weakly screened energy of charging a sheet in vacuum. Of the band gaps, only the screened hybrid's and G₀W₀'s have that energy too, so a level just beyond another method's edge (a negative depth) can be inside a free sheet's gap. The screened hybrid's depths can be a few tenths of an eV too large, as its gap is mostly wider than G₀W₀'s and lacks spin–orbit coupling. A substrate or a dielectric would narrow the gap, and make donors and acceptors shallower. A carrier spreads over the cell if its mean weight on the outer half of the atoms is over 60% of that on all. A charge that is only such a carrier isn't counted, and a method that doesn't hold a charge has no value for its levels. A defect that is positive at mid-gap acts as a donor, and one that is negative as an acceptor, while a neutral one may still be a deep trap. There two charges are given where a level lies within 0.1 eV, and a neutral defect's spread carrier counts as given up. The screening length is 2π times the in-plane polarisability. One-electron levels are Kohn–Sham eigenvalues above that method's valence band, aligned by the far atoms with no charge correction. They're among the ten bands on either side of the last filled one, less those that spread over the cell. Without spin or spin–orbit coupling each holds two electrons. HSE06's solid reservoirs have r²SCAN+rVV10's cells, which are scaled to its own minimum unless they hold layers, chains or molecules. In a limit that is rich in one of the host's elements, the monolayer sets the other's, and no further compound is considered. A method in which the monolayer is unstable against its elements has no such limits. Heights count from the bent sheet, and nearest atoms are in Å from the defect's middle, with z along the normal. Moments are Hirshfeld's. A small v is a vacancy.", "notes": ["The defects' structures include a slight distortion of the whole sheet.", "I_O(+2) bends or strains the whole cell, so its energy depends on the cell's size.", "I_O(+2) fits the model of its charge poorly, so its correction is less sure.", "I_O(-1) is counted, in r²SCAN+rVV10 and the runs that start from it, with another shape. There: One Sn lies 0.81 Å outwards and 1.36 Å sideways from a site of Sn, with 2 O at 2.12 Å and 2 Sn at 2.99 and 3.32 Å. One O lies 1.04 Å along the normal and 1.05 Å sideways from a site of O, with 3 Sn at 2.09 and 2.12 (×2) Å. From it, that site's other neighbours are 3 O at 2.58 (×2) and 3.17 Å and 1 Sn at 3.91 Å. One Sn lies 0.73 Å outwards and 0.81 Å sideways from a site of Sn, with 2 O at 2.03 and 2.09 Å and 1 I at 3.06 Å. One O lies 0.89 Å along the normal and 0.63 Å sideways from a site of O, with 3 Sn at 2.05, 2.10 and 2.18 Å. From it, that site's other neighbours are 3 O at 2.59, 2.70 and 3.03 Å. One O lies 0.79 Å along the normal and 0.57 Å sideways from a site of O, with 3 Sn at 2.08, 2.11 and 2.14 Å. From it, that site's other neighbours are 4 O at 2.55, 2.60, 2.86 and 2.93 Å and 1 Sn at 3.01 Å. One O lies 1.03 Å along the normal and 0.78 Å sideways from a site of O, with 3 Sn at 2.03, 2.12 and 2.18 Å. From it, that site's other neighbours are 3 O at 2.60, 2.68 and 2.89 Å. One O lies 1.04 Å along the normal and 0.89 Å sideways from a site of O, with 3 Sn at 2.03, 2.11 and 2.17 Å. From it, that site's other neighbours are 3 O at 2.54, 2.65 and 3.06 Å and 1 Sn at 3.80 Å. One I lies 0.63 Å along the normal and 0.08 Å sideways from a site of O, with 3 Sn at 3.01 and 3.06 (×2) Å. Of the host's atoms, these have drawn together: Sn–Sn from 3.76 to 3.19 Å. Of the host's atoms, these have drawn apart: O–Sn from 2.21 to 2.78 Å and O–Sn from 2.21 to 3.19 Å. The sheet bends by 0.3 Å across the cell.", "I_O(-1) bends or strains the whole cell, so its energy depends on the cell's size.", "I_O(-2) fits the model of its charge poorly, so its correction is less sure.", "At the charge -2 the atoms ended as another defect than HSE06's, or didn't settle, in r²SCAN+rVV10, rev-vdW-DF2 and r²SCAN+rVV10 with spin–orbit coupling, so those values are left out.", "In the screened hybrid the charge +2 isn't listed as stable, since it's the lowest only at Fermi levels where the perfect sheet itself traps carriers, or within 0.05 eV of those.", "In HSE06 and the screened hybrid the charge -2 isn't listed as stable, since it's the lowest only at Fermi levels where the perfect sheet itself traps carriers, or within 0.05 eV of those."], "host_values": {"lattice_constants_Å": {"HSE06": [3.778], "r²SCAN+rVV10": [3.755], "rev-vdW-DF2": [3.815]}, "bonds_in_HSE06_Å": {"Sn–O": [2.22]}, "band_gap_eV": {"HSE06": 3.99, "screened hybrid": 5.62, "r²SCAN+rVV10": 3.42, "rev-vdW-DF2": 3.05, "r²SCAN+rVV10 with spin–orbit coupling": 3.41, "G₀W₀ from r²SCAN, on HSE06's structure": 5.5}, "valence_band_from_the_vacuum_eV": {"HSE06": -6.1, "screened hybrid": -7.05, "r²SCAN+rVV10": -5.85, "rev-vdW-DF2": -5.58, "r²SCAN+rVV10 with spin–orbit coupling": -5.86}, "static_screening_length_in_r²SCAN+rVV10_Å": 35.6, "carriers_trapped_by_the_perfect_sheet": {"about": "In the same cells and methods, the sheet with no defect was searched for a pair of holes or of electrons that traps itself, from joined atoms and broken bonds, and in HSE06 for a single carrier, from a few distortions. A positive depth means that they are lower trapped than in the band, and a negative one that the state is metastable. No barrier to trapping was calculated, and none of this was checked against a measurement.", "states": [{"carriers": "an electron", "structure_in_HSE06": "Of the host's atoms, these have drawn apart: O–Sn from 2.22 to 3.40 Å (×2). The sheet bends by 0.2 Å across the cell. The largest moment is 0.62 μB, on Sn.", "transition": "(0/-1)", "below_the_conduction_band_eV": {"HSE06": 0.28, "screened hybrid": 0.99}}, {"carriers": "two electrons", "structure_in_HSE06": "Of the host's atoms, these have drawn together: Sn–Sn from 3.78 to 2.96 Å. Of the host's atoms, these have drawn apart: O–Sn from 2.22 to 3.37 Å (×2) and O–Sn from 2.22 to 3.41 Å (×2). The sheet bends by 0.2 Å across the cell.", "transition": "(0/-2)", "below_the_conduction_band_eV": {"HSE06": 0.14, "screened hybrid": 0.84, "r²SCAN+rVV10": -0.21}}, {"carriers": "a hole", "structure_in_HSE06": "No bond is made or broken. The largest moment is 0.52 μB, on Sn.", "transition": "(+1/0)", "above_the_valence_band_eV": {"HSE06": 0.01, "screened hybrid": 0.78}}, {"carriers": "two holes", "structure_in_HSE06": "One O lies 0.25 Å from the sheet's middle plane, with 1 O at 1.45 Å and 2 Sn at 2.18 and 2.20 Å. A site of O is empty, and around it Sn–Sn is 3.74, 3.85, 3.89, 4.02, 4.16 and 4.33 Å, against 3.54 and 3.78 Å in the perfect sheet. Of the host's atoms, these have drawn apart: O–Sn from 2.22 to 2.68 Å and O–Sn from 2.22 to 2.90 Å. The sheet bends by 0.3 Å across the cell.", "transition": "(+2/0)", "above_the_valence_band_eV": {"HSE06": -1.02, "screened hybrid": -0.39, "r²SCAN+rVV10": -1.55}}]}, "formation_energy_eV_per_formula_unit": {"HSE06": -2.35, "r²SCAN+rVV10": -2.63, "rev-vdW-DF2": -2.62}}, "formation_energy_when_neutral_eV": {"caution": "Some of these results are doubtful; see the notes after them.", "from solid I (Cmce) and O₂ gas": {"HSE06": 4.4, "r²SCAN+rVV10": 5.03, "rev-vdW-DF2": 4.74}, "on the two limits": "They are lower bounds, since a guest's own compounds with the host's elements may form first, which can raise them by several eV.", "Sn-rich, with I from solid I (Cmce)": {"HSE06": 2.05, "r²SCAN+rVV10": 2.4, "rev-vdW-DF2": 2.12}, "O-rich, with I from solid I (Cmce)": {"HSE06": 4.4, "r²SCAN+rVV10": 5.03, "rev-vdW-DF2": 4.74}, "notes_on_the_results": {"caution": ["At the charge 0 the same atoms were 1.3 eV lower as another defect, in HSE06, which isn't counted."]}}, "charge_with_the_Fermi_level_at_mid_gap": {"HSE06": "+1", "screened hybrid": "+1", "r²SCAN+rVV10": "+1", "rev-vdW-DF2": "+1"}, "charges_stable_within_the_gap": {"HSE06": [1, 0, -1], "screened hybrid": [1, 0, -1]}, "charge_transition_levels": [{"transition": "(+2/+1)", "caution": "Some of these results are doubtful; see the notes after them.", "from_the_vacuum_eV": {"HSE06": -6.81, "screened hybrid": -6.97}, "above_the_valence_band_eV": {"HSE06": -0.71, "screened hybrid": 0.09}, "below_the_conduction_band_eV": {"HSE06": 4.71, "screened hybrid": 5.53}, "notes_on_the_results": {"caution": ["In HSE06 and the screened hybrid the perfect sheet's own level for trapped holes is deeper than this one or within 0.2 eV of it, so in this step the defect holds them little better, if at all. At the charge +2 the carrier is lower when spread over the cell in HSE06, where a higher state that holds it is counted. At the charge +1 the same atoms were 1.3 eV lower as another defect, in r²SCAN+rVV10's rough search, which isn't counted."]}}, {"transition": "(+1/0)", "caution": "Some of these results are doubtful; see the notes after them.", "from_the_vacuum_eV": {"HSE06": -3.88, "screened hybrid": -4.02, "r²SCAN+rVV10": -4.02, "rev-vdW-DF2": -3.87, "r²SCAN+rVV10 with spin–orbit coupling": -4.04}, "above_the_valence_band_eV": {"HSE06": 2.22, "screened hybrid": 3.03, "r²SCAN+rVV10": 1.83, "rev-vdW-DF2": 1.72, "r²SCAN+rVV10 with spin–orbit coupling": 1.82}, "below_the_conduction_band_eV": {"HSE06": 1.77, "screened hybrid": 2.59, "r²SCAN+rVV10": 1.58, "rev-vdW-DF2": 1.33, "r²SCAN+rVV10 with spin–orbit coupling": 1.59}, "notes_on_the_results": {"caution": ["At the charge +1 the same atoms were 1.3 eV lower as another defect, in r²SCAN+rVV10's rough search, which isn't counted. At the charge 0 the same atoms were 1.3 eV lower as another defect, in HSE06, which isn't counted."]}}, {"transition": "(0/-1)", "caution": "Some of these results are doubtful; see the notes after them.", "from_the_vacuum_eV": {"HSE06": -3.48, "screened hybrid": -3.49, "r²SCAN+rVV10": -3.45, "rev-vdW-DF2": -3.41, "r²SCAN+rVV10 with spin–orbit coupling": -3.47}, "above_the_valence_band_eV": {"HSE06": 2.62, "screened hybrid": 3.57, "r²SCAN+rVV10": 2.4, "rev-vdW-DF2": 2.17, "r²SCAN+rVV10 with spin–orbit coupling": 2.39}, "below_the_conduction_band_eV": {"HSE06": 1.37, "screened hybrid": 2.05, "r²SCAN+rVV10": 1.01, "rev-vdW-DF2": 0.88, "r²SCAN+rVV10 with spin–orbit coupling": 1.02}, "notes_on_the_results": {"caution": ["At the charge -1, r²SCAN+rVV10 has another shape or spin than HSE06, and rev-vdW-DF2 starts from that. At the charge 0 the same atoms were 1.3 eV lower as another defect, in HSE06, which isn't counted. At the charge -1 the same atoms were 1.2 eV lower as another defect, in HSE06, which isn't counted."]}}, {"transition": "(-1/-2)", "caution": "Some of these results are doubtful; see the notes after them.", "from_the_vacuum_eV": {"HSE06": -2.29, "screened hybrid": -2.44}, "above_the_valence_band_eV": {"HSE06": 3.81, "screened hybrid": 4.61}, "below_the_conduction_band_eV": {"HSE06": 0.18, "screened hybrid": 1.01}, "notes_on_the_results": {"caution": ["In HSE06 and the screened hybrid the perfect sheet's own level for trapped electrons is deeper than this one or within 0.2 eV of it, so in this step the defect holds them little better, if at all. At the charge -1, r²SCAN+rVV10 has another shape or spin than HSE06, and rev-vdW-DF2 starts from that. At the charge -1 the same atoms were 1.2 eV lower as another defect, in HSE06, which isn't counted. At the charge -2 the same atoms were 0.8 eV lower as another defect, in HSE06, which isn't counted."]}}], "agreement_of_the_methods": "HSE06, r²SCAN+rVV10 and rev-vdW-DF2 agree on the sign of the formation energy from the elements, and span 0.63 eV, or 13% of the largest. HSE06, screened hybrid, r²SCAN+rVV10 and rev-vdW-DF2 agree on its charge at mid-gap. From the vacuum, the 2 functionals' (+2/+1) levels span 0.16 eV, or 4% of HSE06's gap. From the vacuum, the 4 functionals' (+1/0) levels span 0.15 eV, or 4% of HSE06's gap. From the vacuum, the 4 functionals' (0/-1) levels span 0.08 eV, or 2% of HSE06's gap. From the vacuum, the 2 functionals' (-1/-2) levels span 0.15 eV, or 4% of HSE06's gap.", "states": [{"charge": 2, "method": "HSE06", "net_spin_μB": 1, "structure": "One Sn lies 0.80 Å outwards and 0.68 Å sideways from a site of Sn, with 2 O at 2.08 Å and 1 I at 3.12 Å. One O lies 1.09 Å along the normal and 0.84 Å sideways from a site of O, with 3 Sn at 2.07 (×2) and 2.18 Å. From it, that site's other neighbours are 1 Sn at 4.05 Å. One O lies 0.97 Å along the normal and 0.76 Å sideways from a site of O, with 3 Sn at 2.03, 2.11 and 2.18 Å. One Sn lies 0.85 Å outwards and 0.73 Å sideways from a site of Sn, with 2 O at 2.02 and 2.09 Å, 1 I at 3.14 Å and 1 Sn at 3.33 Å. One O lies 0.91 Å along the normal and 0.76 Å sideways from a site of O, with 3 Sn at 2.02, 2.11 and 2.20 Å. One O lies 1.11 Å along the normal and 0.87 Å sideways from a site of O, with 3 Sn at 2.02, 2.11 and 2.19 Å. From it, that site's other neighbours are 1 Sn at 4.01 Å. One I lies 0.37 Å along the normal from a site of O, with 4 Sn at 3.10, 3.12, 3.14 and 3.16 Å. Of the host's atoms, these have drawn apart: O–Sn from 2.22 to 2.67 Å and O–Sn from 2.22 to 2.72 Å. The sheet bends by 0.3 Å across the cell.", "largest_moments_μB": ["Sn 0.54", "O 0.14", "O 0.12"], "Bader_charges_e": ["Sn +1.30", "O -1.31", "O -1.35", "Sn +1.29", "O -1.34", "O -1.34", "I -0.52"], "one_electron_levels_in_the_gap_eV": {"HSE06": ["2.93: up, empty, 77% on Sn, 15% on O, 7% on I", "3.08: up, empty, 71% on Sn, 20% on O, 9% on I", "3.14: up, empty, 71% on Sn, 20% on O, 9% on I", "3.30: up, empty, 69% on Sn, 25% on O, 6% on I", "3.73: up, empty, 71% on Sn, 27% on O", "3.80: up, empty, 70% on Sn, 29% on O", "3.84 (×2): up, empty, 70% on Sn, 27% on O", "3.88: up, empty, 69% on Sn, 30% on O", "1.24: down, empty, 63% on Sn, 37% on O", "2.95: down, empty, 77% on Sn, 15% on O, 7% on I", "3.09: down, empty, 71% on Sn, 20% on O, 9% on I", "3.15: down, empty, 72% on Sn, 20% on O, 9% on I", "3.31: down, empty, 69% on Sn, 25% on O, 6% on I", "3.75: down, empty, 71% on Sn, 27% on O", "3.83 (×2): down, empty, 71% on Sn, 27% on O"]}, "charge_correction_eV": 3.17, "nearest_atoms": ["Sn 2.58 0.10 -1.87", "O 2.73 -1.77 -1.00", "O 1.78 2.64 1.07", "Sn -2.60 -0.09 -1.92", "O -1.80 -2.64 1.10", "O -2.74 1.76 -1.11", "I -0.01 0.00 -0.14", "Sn 1.72 3.52 -0.85", "Sn -1.79 -3.60 -0.77", "Sn -3.64 1.75 0.80", "Sn 0.00 -2.30 1.94", "Sn -0.10 2.46 1.83", "Sn 3.71 -1.52 0.93", "Sn 2.17 -3.76 -0.91", "O 3.67 0.56 -0.17", "O -3.70 -0.61 -0.23", "O 0.66 -3.55 0.41", "O -0.58 3.59 0.15", "Sn 3.87 2.11 1.32", "Sn -2.09 3.84 -1.36", "Sn -3.92 -2.06 1.32", "O -3.83 3.82 0.03", "O -3.81 -3.85 -0.02", "O 3.88 -3.75 0.25", "O 3.82 3.77 -0.09", "O -5.57 1.55 0.02", "O 1.54 5.46 -0.11", "O -1.46 -5.50 0.02", "O 5.61 -1.49 0.11", "Sn -5.83 -0.26 -1.12"]}, {"charge": 1, "method": "HSE06", "net_spin_μB": 0, "structure": "One Sn lies 0.68 Å outwards and 0.63 Å sideways from a site of Sn, with 2 O at 2.03 and 2.08 Å and 1 I at 3.12 Å. One Sn lies 0.67 Å outwards and 0.61 Å sideways from a site of Sn, with 2 O at 2.03 and 2.08 Å and 1 I at 3.12 Å. One O lies 1.02 Å along the normal and 0.80 Å sideways from a site of O, with 3 Sn at 2.03, 2.11 and 2.18 Å. One Sn lies 0.68 Å outwards and 0.63 Å sideways from a site of Sn, with 2 O at 2.03 and 2.08 Å and 1 I at 3.12 Å. One O lies 1.01 Å along the normal and 0.79 Å sideways from a site of O, with 3 Sn at 2.03, 2.11 and 2.18 Å. One Sn lies 0.66 Å outwards and 0.61 Å sideways from a site of Sn, with 2 O at 2.03 and 2.08 Å and 1 I at 3.12 Å. One O lies 1.01 Å along the normal and 0.79 Å sideways from a site of O, with 3 Sn at 2.03, 2.11 and 2.18 Å. One O lies 1.02 Å along the normal and 0.80 Å sideways from a site of O, with 3 Sn at 2.03, 2.11 and 2.18 Å. One I lies on a site of O, with 4 Sn at 3.12 Å.", "Bader_charges_e": ["Sn +1.28", "Sn +1.28", "O -1.35", "Sn +1.28", "O -1.35", "Sn +1.28", "O -1.35", "O -1.35", "I -0.52"], "one_electron_levels_in_the_gap_eV": {"HSE06": ["3.01: empty, 78% on Sn, 15% on O, 7% on I", "3.12 (×2): empty, 71% on Sn, 20% on O, 9% on I", "3.29: empty, 69% on Sn, 25% on O, 6% on I", "3.81 (×2): empty, 71% on Sn, 28% on O", "3.88 (×2): empty, 71% on Sn, 26% on O"], "r²SCAN+rVV10 with spin–orbit coupling": ["2.44 (×2): empty", "2.49 (×2): empty", "2.61 (×2): empty", "2.73 (×2): empty", "3.20 (×2): empty", "3.24 (×2): empty", "3.31 (×4): empty"]}, "charge_correction_eV": 0.87, "nearest_atoms": ["Sn -0.07 -2.51 1.87", "Sn 2.50 -0.07 -1.85", "O 1.78 -2.68 1.07", "Sn 0.07 2.51 1.87", "O 2.67 1.78 -1.06", "Sn -2.49 0.07 -1.85", "O -2.67 -1.78 -1.06", "O -1.78 2.68 1.06", "I 0.00 0.00 0.02", "Sn 1.73 -3.61 -0.83", "Sn 3.60 1.73 0.84", "Sn -3.60 -1.73 0.84", "Sn -1.73 3.61 -0.83", "O 3.65 -0.58 -0.21", "O -3.65 0.58 -0.21", "O 0.58 3.66 0.21", "O -0.58 -3.66 0.21", "Sn 2.08 3.87 -1.30", "Sn -2.08 -3.87 -1.30", "Sn -3.87 2.08 1.30", "Sn 3.87 -2.08 1.30", "O 3.82 -3.81 -0.06", "O 3.81 3.82 0.07", "O -3.82 3.82 -0.06", "O -3.81 -3.82 0.06", "O 1.56 -5.53 -0.05", "O -1.56 5.53 -0.04", "O 5.53 1.56 0.05", "O -5.53 -1.56 0.05", "Sn -0.23 -5.79 1.14"]}, {"charge": 0, "method": "HSE06", "net_spin_μB": 1, "structure": "One Sn lies 0.70 Å outwards and 1.09 Å sideways from a site of Sn, with 2 O at 2.08 and 2.10 Å and 2 Sn at 3.14 and 3.29 Å. One O lies 0.99 Å along the normal and 0.87 Å sideways from a site of O, with 3 Sn at 2.08, 2.10 and 2.12 Å. From it, that site's other neighbours are 1 Sn at 3.97 Å. One O lies 1.01 Å along the normal and 0.78 Å sideways from a site of O, with 3 Sn at 2.04, 2.11 and 2.17 Å. From it, that site's other neighbours are 1 Sn at 3.88 Å. One O lies 1.07 Å along the normal and 0.90 Å sideways from a site of O, with 3 Sn at 2.03, 2.12 and 2.17 Å. One O lies 0.97 Å along the normal and 0.79 Å sideways from a site of O, with 3 Sn at 2.03, 2.10 and 2.17 Å. From it, that site's other neighbours are 1 Sn at 3.96 Å. One I lies 0.05 Å along the normal and 0.05 Å sideways from a site of O, with 3 Sn at 3.05 (×2) and 3.07 Å. Of the host's atoms, these have drawn apart: O–Sn from 2.22 to 2.68 Å and O–Sn from 2.22 to 3.11 Å. The sheet bends by 0.3 Å across the cell.", "largest_moments_μB": ["Sn 0.38", "Sn 0.31", "Sn 0.06"], "Bader_charges_e": ["Sn +0.96", "O -1.34", "O -1.35", "O -1.34", "O -1.35", "I -0.51"], "one_electron_levels_in_the_gap_eV": {"HSE06": ["1.74: up, filled, 77% on Sn, 20% on O", "3.14: up, empty, 75% on Sn, 17% on O, 8% on I", "3.25: up, empty, 71% on Sn, 20% on O, 8% on I", "3.35: up, empty, 70% on Sn, 24% on O, 6% on I", "3.71: up, empty, 72% on Sn, 25% on O", "3.77: up, empty, 71% on Sn, 28% on O", "3.88 (×2): up, empty, 70% on Sn, 27% on O", "2.95: down, empty, 76% on Sn, 20% on O", "3.16: down, empty, 75% on Sn, 17% on O, 8% on I", "3.26: down, empty, 71% on Sn, 20% on O, 8% on I", "3.37: down, empty, 70% on Sn, 24% on O, 6% on I", "3.79 (×2): down, empty, 72% on Sn, 27% on O", "3.90 (×2): down, empty, 70% on Sn, 27% on O"], "r²SCAN+rVV10 with spin–orbit coupling": ["1.60: filled", "2.48: empty", "2.59 (×2): empty", "2.70 (×2): empty", "2.83 (×2): empty", "3.15: empty", "3.21 (×2): empty", "3.25: empty", "3.30 (×2): empty", "3.33 (×2): empty"]}, "nearest_atoms": ["Sn -0.16 -2.51 1.78", "O 1.74 -2.29 0.95", "O 2.71 2.25 -1.14", "O -2.74 -1.37 -1.27", "O -1.76 3.13 0.88", "I 0.00 0.43 -0.13", "Sn -3.51 -1.28 0.71", "Sn 3.60 2.18 0.78", "Sn -1.72 4.09 -0.99", "Sn -2.44 0.50 -2.00", "Sn 0.10 2.90 1.66", "Sn 2.49 0.37 -1.89", "Sn 1.59 -3.25 -0.91", "O -0.50 -2.99 -0.24", "Sn 3.73 -1.65 1.28", "Sn -3.83 2.51 1.14", "Sn 2.13 4.33 -1.39", "Sn -2.10 -3.44 -1.45", "O 3.64 -0.12 -0.24", "O -3.62 1.02 -0.37", "O 0.59 4.15 0.08", "O -3.80 4.26 -0.20", "O 3.83 4.29 -0.01", "O -3.72 -3.40 0.02", "O 3.92 -3.40 0.02", "O -5.48 -1.16 -0.01", "O 1.57 -5.17 0.00", "O 5.54 2.03 0.03", "O -1.57 6.00 -0.16", "Sn -0.07 -5.62 1.36"], "next_states_found": [{"higher_by_eV": {"HSE06": 0.07}, "net_spin_μB": 1, "structure": "One Sn lies 0.73 Å outwards and 1.14 Å sideways from a site of Sn, with 2 O at 2.07 and 2.09 Å and 2 Sn at 3.10 and 3.30 Å. One O lies 0.97 Å along the normal and 0.99 Å sideways from a site of O, with 3 Sn at 2.07, 2.10 and 2.15 Å. From it, that site's other neighbours are 1 Sn at 3.96 Å. One Sn lies 0.76 Å outwards and 0.64 Å sideways from a site of Sn, with 2 O at 2.03 and 2.07 Å and 1 I at 3.09 Å. One O lies 0.97 Å along the normal and 0.73 Å sideways from a site of O, with 3 Sn at 2.03, 2.11 and 2.18 Å. One O lies 0.99 Å along the normal and 0.91 Å sideways from a site of O, with 3 Sn at 2.05 and 2.12 (×2) Å. One O lies 1.13 Å along the normal and 0.86 Å sideways from a site of O, with 3 Sn at 2.03, 2.11 and 2.17 Å. From it, that site's other neighbours are 1 Sn at 3.97 Å. One I lies 0.30 Å along the normal from a site of O, with 3 Sn at 3.05 and 3.08 (×2) Å. Of the host's atoms, these have drawn apart: O–Sn from 2.22 to 2.72 Å, O–Sn from 2.22 to 2.76 Å, O–Sn from 2.22 to 2.77 Å, O–Sn from 2.22 to 2.86 Å and O–Sn from 2.22 to 3.08 Å, among others. The sheet bends by 0.3 Å across the cell."}]}, {"charge": -1, "method": "HSE06", "net_spin_μB": 0, "structure": "One Sn lies 0.72 Å outwards and 1.37 Å sideways from a site of Sn, with 2 O at 2.12 and 2.14 Å and 2 Sn at 2.98 and 3.29 Å. One O lies 0.92 Å along the normal and 1.06 Å sideways from a site of O, with 3 Sn at 2.08 and 2.12 (×2) Å. From it, that site's other neighbours are 1 Sn at 3.92 Å. One Sn lies 0.74 Å outwards and 0.68 Å sideways from a site of Sn, with 2 O at 2.03 and 2.07 Å and 1 I at 3.07 Å. One O lies 0.95 Å along the normal and 0.69 Å sideways from a site of O, with 3 Sn at 2.04, 2.10 and 2.18 Å. One O lies 0.76 Å along the normal and 0.62 Å sideways from a site of O, with 3 Sn at 2.06, 2.11 and 2.13 Å. From it, that site's other neighbours are 1 Sn at 3.11 Å. One O lies 0.99 Å along the normal and 0.87 Å sideways from a site of O, with 3 Sn at 2.04 and 2.12 (×2) Å. One O lies 1.09 Å along the normal and 0.83 Å sideways from a site of O, with 3 Sn at 2.03, 2.11 and 2.17 Å. From it, that site's other neighbours are 1 Sn at 3.87 Å. One O lies 0.54 Å along the normal and 0.71 Å sideways from a site of O, with 3 Sn at 2.08, 2.13 and 2.19 Å. From it, that site's other neighbours are 1 Sn at 3.34 Å. One I lies 0.43 Å along the normal and 0.07 Å sideways from a site of O, with 3 Sn at 3.03, 3.05 and 3.07 Å. Of the host's atoms, these have drawn together: Sn–Sn from 3.78 to 3.18 Å. Of the host's atoms, these have drawn apart: O–Sn from 2.22 to 2.71 Å, O–Sn from 2.22 to 2.86 Å, O–Sn from 2.22 to 3.27 Å and O–Sn from 2.22 to 3.29 Å. The sheet bends by 0.2 Å across the cell.", "Bader_charges_e": ["Sn +0.83", "O -1.34", "Sn +1.25", "O -1.35", "O -1.34", "O -1.34", "O -1.35", "O -1.34", "I -0.50"], "one_electron_levels_in_the_gap_eV": {"HSE06": ["1.79: filled, 80% on Sn, 18% on O", "3.08: empty, 74% on Sn, 18% on O, 8% on I", "3.19: empty, 71% on Sn, 19% on O, 9% on I", "3.27: empty, 71% on Sn, 23% on O, 6% on I", "3.58: empty, 73% on Sn, 25% on O", "3.70 (×2): empty, 72% on Sn, 26% on O", "3.81: empty, 71% on Sn, 28% on O", "3.86 (×2): empty, 72% on Sn, 26% on O"], "r²SCAN+rVV10 with spin–orbit coupling": ["1.71 (×2): filled", "2.56 (×2): empty", "2.69 (×2): empty", "2.78 (×2): empty", "3.11 (×2): empty", "3.21 (×4): empty", "3.28 (×2): empty"]}, "charge_correction_eV": 0.53, "nearest_atoms": ["Sn -0.09 -2.21 1.82", "O 1.80 -1.89 0.90", "Sn 0.25 3.59 1.84", "O 2.72 2.82 -1.08", "O 0.14 -7.14 -0.79", "O -2.61 -0.76 -1.14", "O -1.62 3.74 1.09", "O -1.58 -5.33 0.53", "I 0.13 0.97 0.25", "Sn 3.64 2.77 0.80", "Sn -3.39 -0.79 0.83", "Sn -1.55 4.65 -0.82", "Sn 0.20 -8.28 0.99", "Sn 2.39 0.93 -1.76", "Sn -2.19 1.15 -1.73", "Sn -1.78 -6.52 -1.22", "O 0.70 4.75 0.19", "Sn -3.38 -4.70 1.35", "Sn 1.59 -2.82 -0.95", "O 3.68 0.42 -0.23", "Sn 0.32 -5.15 1.59", "Sn 3.75 -1.16 1.24", "Sn -2.03 -2.75 -1.55", "Sn 2.09 -6.49 -1.31", "O -0.45 -2.57 -0.26", "O -3.41 1.57 -0.12", "Sn -3.68 3.10 1.34", "Sn 2.16 4.91 -1.33", "O 1.67 -4.76 -0.07", "O -3.60 -3.00 -0.07"], "next_states_found": [{"higher_by_eV": {"HSE06": 0.05}, "net_spin_μB": 0, "structure": "One Sn lies 0.76 Å outwards and 1.39 Å sideways from a site of Sn, with 2 O at 2.12 and 2.14 Å and 2 Sn at 2.98 and 3.30 Å. One O lies 0.97 Å along the normal and 1.08 Å sideways from a site of O, with 3 Sn at 2.09 and 2.12 (×2) Å. From it, that site's other neighbours are 1 Sn at 3.92 Å. One Sn lies 0.73 Å outwards and 0.76 Å sideways from a site of Sn, with 2 O at 2.03 and 2.08 Å and 1 I at 3.06 Å. One O lies 0.90 Å along the normal and 0.66 Å sideways from a site of O, with 3 Sn at 2.04, 2.10 and 2.18 Å. One O lies 0.77 Å along the normal and 0.61 Å sideways from a site of O, with 3 Sn at 2.07 and 2.12 (×2) Å. From it, that site's other neighbours are 1 Sn at 3.06 Å. One O lies 1.02 Å along the normal and 0.82 Å sideways from a site of O, with 3 Sn at 2.03 and 2.13 (×2) Å. One O lies 1.04 Å along the normal and 0.89 Å sideways from a site of O, with 3 Sn at 2.03, 2.11 and 2.17 Å. From it, that site's other neighbours are 1 Sn at 3.83 Å. One I lies 0.57 Å along the normal and 0.08 Å sideways from a site of O, with 3 Sn at 3.03 and 3.06 (×2) Å. Around a taken site of O, Sn–Sn has closed from 3.78 to 3.20 Å. Of the host's atoms, these have drawn apart: O–Sn from 2.22 to 2.70 Å, O–Sn from 2.22 to 3.11 Å and O–Sn from 2.22 to 3.24 Å. The sheet bends by 0.3 Å across the cell."}, {"higher_by_eV": {"HSE06": 0.46}, "net_spin_μB": 2, "structure": "One Sn lies 0.48 Å outwards and 0.96 Å sideways from a site of Sn, with 2 O at 2.08 and 2.10 Å and 2 Sn at 3.19 and 3.29 Å. One Sn lies 0.76 Å outwards and 0.63 Å sideways from a site of Sn, with 2 O at 2.04 and 2.09 Å and 1 I at 2.97 Å. One O lies 0.76 Å along the normal and 0.79 Å sideways from a site of O, with 3 Sn at 2.08 (×2) and 2.11 Å. One Sn lies 0.72 Å outwards and 0.66 Å sideways from a site of Sn, with 2 O at 2.09 and 2.18 Å and 1 Sn at 3.32 Å. One O lies 1.01 Å along the normal and 0.79 Å sideways from a site of O, with 3 Sn at 2.04, 2.10 and 2.17 Å. One Sn lies 0.88 Å outwards and 0.73 Å sideways from a site of Sn, with 2 O at 2.04 and 2.11 Å and 1 I at 2.95 Å. One O lies 1.25 Å along the normal and 1.01 Å sideways from a site of O, with 3 Sn at 2.04, 2.12 and 2.15 Å. One O lies 0.90 Å along the normal and 0.65 Å sideways from a site of O, with 3 Sn at 2.09 (×2) and 2.11 Å. One I lies 0.53 Å along the normal and 0.14 Å sideways from a site of O, with 2 Sn at 2.95 and 2.97 Å. Of the host's atoms, these have drawn apart: O–Sn from 2.22 to 2.75 Å and O–Sn from 2.22 to 3.12 Å. The sheet bends by 0.3 Å across the cell."}]}, {"charge": -2, "method": "HSE06", "net_spin_μB": 1, "structure": "One Sn lies 0.63 Å outwards and 1.33 Å sideways from a site of Sn, with 2 O at 2.12 and 2.14 Å and 2 Sn at 3.01 and 3.27 Å. One O lies 0.81 Å along the normal and 1.07 Å sideways from a site of O, with 3 Sn at 2.08 and 2.12 (×2) Å. From it, that site's other neighbours are 1 Sn at 4.01 Å. One Sn lies 0.92 Å outwards and 0.86 Å sideways from a site of Sn, with 2 O at 2.09 and 2.17 Å. One O lies 0.90 Å along the normal and 0.69 Å sideways from a site of O, with 3 Sn at 2.04, 2.10 and 2.18 Å. One O lies 0.79 Å along the normal and 0.67 Å sideways from a site of O, with 3 Sn at 2.06 and 2.12 (×2) Å. From it, that site's other neighbours are 1 Sn at 3.16 Å. One O lies 0.83 Å along the normal and 0.57 Å sideways from a site of O, with 3 Sn at 2.05, 2.09 and 2.12 Å. From it, that site's other neighbours are 1 Sn at 3.40 Å. One O lies 1.03 Å along the normal and 1.04 Å sideways from a site of O, with 3 Sn at 2.07 and 2.12 (×2) Å. One O lies 1.09 Å along the normal and 0.74 Å sideways from a site of O, with 3 Sn at 2.09 (×2) and 2.12 Å. From it, that site's other neighbours are 1 Sn at 4.00 Å. One O lies 0.53 Å along the normal and 0.77 Å sideways from a site of O, with 3 Sn at 2.08, 2.12 and 2.18 Å. From it, that site's other neighbours are 1 Sn at 3.49 Å. One I lies 0.11 Å sideways from a site of O, with 2 Sn at 2.94 Å. Around a taken site of O, Sn–Sn has closed from 3.78 to 3.21 Å. Of the host's atoms, these have drawn apart: O–Sn from 2.22 to 2.67 Å, O–Sn from 2.22 to 2.71 Å, O–Sn from 2.22 to 2.72 Å, O–Sn from 2.22 to 2.76 Å and O–Sn from 2.22 to 2.87 Å, among others. The sheet bends by 0.3 Å across the cell.", "largest_moments_μB": ["Sn 0.59", "Sn 0.09", "Sn 0.07"], "Bader_charges_e": ["Sn +0.82", "O -1.34", "Sn +0.76", "O -1.35", "O -1.34", "O -1.35", "O -1.35", "O -1.35", "O -1.34", "I -0.50"], "one_electron_levels_in_the_gap_eV": {"HSE06": ["1.82: up, filled, 80% on Sn, 18% on O", "2.21: up, filled, 79% on Sn, 16% on O, 5% on I", "3.30: up, empty, 73% on Sn, 24% on O", "3.40: up, empty, 70% on Sn, 22% on O, 8% on I", "3.55: up, empty, 74% on Sn, 22% on O", "3.65: up, empty, 73% on Sn, 26% on O", "3.75: up, empty, 75% on Sn, 24% on O", "3.81: up, empty, 72% on Sn, 23% on O, 5% on I", "3.87: up, empty, 71% on Sn, 28% on O", "1.84: down, filled, 80% on Sn, 18% on O", "3.27: down, empty, 73% on Sn, 22% on O, 5% on I", "3.38: down, empty, 73% on Sn, 22% on O, 5% on I", "3.50: down, empty, 74% on Sn, 20% on O, 6% on I", "3.64: down, empty, 73% on Sn, 25% on O", "3.68: down, empty, 73% on Sn, 25% on O", "3.81: down, empty, 74% on Sn, 25% on O", "3.85: down, empty, 72% on Sn, 23% on O"]}, "charge_correction_eV": 2.64, "nearest_atoms": ["Sn 0.20 -1.50 1.60", "O 2.09 -1.22 0.68", "Sn 0.67 4.42 2.07", "O 3.09 3.55 -1.01", "O 0.48 -6.53 -0.89", "O -5.72 -4.02 -0.89", "O -2.41 -0.11 -1.26", "O -1.18 4.29 1.11", "O -1.23 -4.73 0.43", "I 0.42 1.62 -0.23", "Sn 4.00 3.44 0.88", "Sn -3.02 0.15 0.75", "Sn -6.74 -3.97 0.94", "Sn -1.07 5.28 -0.73", "Sn 4.02 -0.50 1.10", "Sn 0.52 -7.63 0.92", "Sn -3.03 -4.04 1.19", "Sn 2.83 1.74 -1.92", "Sn 0.65 -4.47 1.50", "Sn -5.16 -2.12 -1.43", "Sn -1.42 -5.90 -1.32", "Sn -1.96 1.80 -1.93", "Sn 1.85 -2.21 -1.13", "O 4.05 1.05 -0.39", "Sn -1.77 -2.06 -1.74", "Sn -5.21 -6.04 -1.26", "Sn -3.20 3.72 1.38", "Sn 2.43 -5.86 -1.38", "O -3.01 2.21 -0.15", "O -0.18 -1.97 -0.45"]}], "lowest_neutral_shapes_of_the_search": [{"method": "r²SCAN+rVV10, roughly, in the small cell", "above_the_lowest_eV": 0.0, "net_spin_μB": 1, "structure": "One I lies 2.21 Å beyond the sheet's outer plane of atoms, leaning from its nearest atom, with 1 Sn at 2.98 Å. A site of O is empty, and around it O–Sn is 2.12 (×2), 2.14, 2.16, 2.18 (×3) and 2.50 Å, against 2.21 Å in the perfect sheet. The sheet bends by 0.2 Å across the cell."}, {"method": "r²SCAN+rVV10, roughly, in the small cell", "above_the_lowest_eV": 0.04, "net_spin_μB": 1, "structure": "One I lies 1.58 Å beyond the sheet's outer plane of atoms, in line with a site of O along the normal, with 2 Sn at 3.01 Å. A site of O is empty, and around it O–Sn is 2.14 (×4), 2.26 (×2) and 2.28 (×2) Å, against 2.21 Å in the perfect sheet. The sheet bends by 0.4 Å across the cell."}, {"method": "r²SCAN+rVV10, roughly, in the small cell", "above_the_lowest_eV": 0.14, "net_spin_μB": 1, "structure": "One O lies 0.91 Å along the normal and 0.64 Å sideways from a site of O, with 3 Sn at 2.10 (×2) and 2.13 Å. From it, that site's other neighbours are 3 O at 2.58 (×2) and 2.95 Å and 1 Sn at 3.37 Å. One I lies 2.22 Å beyond the sheet's outer plane of atoms, leaning from its nearest atom, with 1 Sn at 2.91 Å. A site of O is empty, and around it O–Sn is 2.09, 2.12 (×2), 2.14, 2.17 and 2.43 Å, against 2.21 Å in the perfect sheet. Those two sites are 2.66 Å apart, in one plane of atoms. The sheet bends by 0.2 Å across the cell."}, {"method": "r²SCAN+rVV10, roughly, in the small cell", "above_the_lowest_eV": 0.78, "net_spin_μB": 1, "structure": "One Sn lies 0.61 Å outwards and 1.05 Å sideways from a site of Sn, with 2 O at 2.17 and 2.24 Å, 1 I at 3.12 Å and 1 Sn at 3.21 Å. From it, that site's other neighbours are 1 O at 3.33 Å. One I lies 1.28 Å beyond the sheet's outer plane of atoms, in a hollow, with 3 Sn at 3.05, 3.12 and 3.19 Å. A site of O is empty, and around it O–Sn is 2.08, 2.12, 2.14 (×2), 2.17 and 2.49 Å, against 2.21 Å in the perfect sheet. Those two sites are 2.21 Å apart. The sheet bends by 0.4 Å across the cell."}], "run_times": ["r²SCAN+rVV10 single point in our DFT code (64 atoms): 26 s on 4 vCPUs (AMD EPYC).", "r²SCAN+rVV10 rough relaxations of the search, up to eight in turn, in our DFT code, 19 runs (64 atoms): 105 to 4,364 s each on 4 vCPUs (AMD EPYC 9755).", "relaxations with a learned potential, and not DFT (64 atoms): 14 s on one shared H100.", "r²SCAN+rVV10 single point in our DFT code, 6 runs (100 atoms): 32 to 203 s each on 16 vCPUs (AMD EPYC, AMD EPYC 9755).", "r²SCAN+rVV10 relaxation in our DFT code, 15 runs (100 atoms): 134 to 1,000 s each on 16 vCPUs (AMD EPYC 9755).", "HSE06 single point in our DFT code (100 atoms): 16 s on one H200.", "HSE06 relaxation in our DFT code, 21 runs (100 atoms): 14 to 59 s each on one H100.", "HSE06 search for a lower electronic state in our DFT code, 7 runs (100 atoms): 30 to 44 s each on one H100.", "screened hybrid single point in our DFT code (100 atoms): 31 s on one H200.", "screened hybrid single point with a search for a lower electronic state in our DFT code, 5 runs (100 atoms): 41 to 103 s each on one H100.", "rev-vdW-DF2 single point in our DFT code (100 atoms): 28 s on 16 vCPUs (AMD EPYC).", "rev-vdW-DF2 relaxation with a search for a lower electronic state in our DFT code, 5 runs (100 atoms): 180 to 874 s each on 16 vCPUs (AMD EPYC 9755).", "r²SCAN+rVV10 search for a lower electronic state in our DFT code, 4 runs (100 atoms): 209 to 321 s each on 16 vCPUs (AMD EPYC 9755).", "r²SCAN+rVV10 spin–orbit single point in our DFT code (100 atoms): 14 s on one H100.", "r²SCAN+rVV10 spin–orbit single point with a search for a lower electronic state in our DFT code, 4 runs (100 atoms): 11 to 31 s each on one H100."]}